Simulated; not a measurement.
{"formula": "HfCoB4", "space_group": "Cmmm", "property": "altermagnetism and spin splitting", "method": {"name": "r²SCAN", "program": "dft", "known_error": "Its classing of a given order agreed with a second analysis for all 137 antiferromagnets in our tests, so it is as sure as the calculated order and structure."}, "notes": ["The values leave out spin–orbit coupling.", "The remaining notes are on the crystal's structure and ground state.", "r²SCAN puts the magnetic metals Cr, Fe and Co too low in energy beside many of their compounds, so one that has been made can seem unstable, most of all where that element is among its competing phases."], "caution": "The crystal's structure or ground state is in some doubt; see the notes after the results.", "structure": {"cell": {"a": 7.095, "b": 9.037, "c": 3.209}, "sites": [["Hf", "4i", 0, 0.1985, 0], ["Co", "4g", 0.3201, 0, 0], ["B", "4h", 0.1213, 0, 0.5], ["B", "4j", 0, 0.4068, 0.5], ["B", "8q", 0.225, 0.3419, 0.5]], "relaxed_in": "r²SCAN", "starting_structure": "a calculated one, made by putting other elements into a structure from the Materials Project or the Crystallography Open Database and relaxing it with the learned potential PET-OMat"}, "values": {"is_altermagnet": false, "largest_spin_moment_within_a_sphere_μB": 0.43}, "ground_state": {"method": "r²SCAN", "program": "dft", "energy_above_hull_meV_per_atom": 24, "magnetic_order": "antiferromagnetic", "kind_of_order_is_decided_in_this_method": false}, "notes_on_the_results": {"notes": ["In the calculated order, spins are opposed in all of the Co–Co pairs at 2.55 Å and in all at 3.21 Å. The real crystal's pattern can be another.", "It isn't an altermagnet, since a translation takes one spin's atoms to the other's, which makes the two spins' bands the same at every k-point. None of the orders that were searched is one.", "The remaining notes are on the crystal's structure and ground state.", "The magnetic order is undecided, since the lowest states are too close to rank with confidence. DFT often gives a metal weak moments that the real one lacks, so this one's may not be real."]}}